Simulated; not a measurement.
{"formula": "C2H4N2O4", "space_group": "P-1", "property": "Bader charges", "method": {"name": "r²SCAN+rVV10, with Bader's analysis of the density", "program": "our DFT code", "known_error": "In our tests on over 100 crystals, our DFT code's and VASP's mean charges of an element differed by 0.01 e in the median, and by about 0.3 e at most, in perchlorates, where our DFT code's match a calculation with all the electrons."}, "notes": ["Sites are numbered by element in the order of the structure's list, and are given only where an element's atoms differ by 0.05 e or more.", "A Bader charge is not an oxidation state: in a salt it's usually smaller, and in an alloy it also counts how the atoms share the space.", "Our own script averages the atoms' charges, and gives any maximum of the density on a bond between two like atoms of a non-metal or metalloid to those atoms.", "The remaining notes are on the crystal's structure and ground state.", "In a crystal of molecules, the gap in r²SCAN+rVV10 was typically 35 to 45% narrower than by G₀W₀ in our tests."], "structure": {"cell": {"a": 7.41, "b": 7.492, "c": 8.301, "alpha": 80.45, "beta": 89.43, "gamma": 79.12}, "sites": [["C", "2i", 0.2171, 0.0618, 0.4154], ["C", "2i", 0.263, 0.1325, 0.1324], ["C", "2i", 0.2316, 0.6496, 0.1512], ["C", "2i", 0.282, 0.4968, 0.4247], ["H", "2i", 0.0951, 0.6134, 0.5882], ["H", "2i", 0.1148, 0.1772, 0.1191], ["H", "2i", 0.1476, 0.7788, 0.0943], ["H", "2i", 0.1971, 0.5361, 0.0992], ["H", "2i", 0.3314, 0.2495, 0.1258], ["H", "2i", 0.3157, 0.0489, 0.0409], ["H", "2i", 0.3768, 0.6545, 0.1391], ["H", "2i", 0.3997, 0.83, 0.5436], ["O", "2i", 0.0906, 0.1904, 0.4147], ["O", "2i", 0.1025, 0.055, 0.7351], ["O", "2i", 0.1699, 0.4306, 0.8382], ["O", "2i", 0.1827, 0.6316, 0.3213], ["O", "2i", 0.3106, 0.0139, 0.2883], ["O", "2i", 0.3111, 0.8095, 0.8097], ["O", "2i", 0.388, 0.2661, 0.7186], ["O", "2i", 0.4125, 0.3854, 0.3933], ["N", "2i", 0.2046, 0.5108, 0.5769], ["N", "2i", 0.2293, 0.9358, 0.709], ["N", "2i", 0.2593, 0.3937, 0.7197], ["N", "2i", 0.2925, 0.9364, 0.5519]], "relaxed_in": "r²SCAN+rVV10", "starting_structure": "a measured one from the Crystallography Open Database"}, "values": {"mean_charges_e": {"C": 1.3, "H": 0.2, "O": -0.83, "N": -0.03}, "charges_of_unlike_sites_e": {"C1": 2.2, "C2": 0.4, "C3": 0.41, "C4": 2.2, "H1": 0.55, "H2": 0.08, "H3": 0.08, "H4": 0.08, "H5": 0.08, "H6": 0.08, "H7": 0.08, "H8": 0.54, "O1": -1.26, "O2": -0.45, "O3": -0.47, "O4": -1.15, "O5": -1.14, "O6": -0.47, "O7": -0.47, "O8": -1.25, "N1": -0.8, "N2": 0.74, "N3": 0.74, "N4": -0.81}, "mean_basin_volumes_Å3": {"C": 6.2, "H": 5.3, "O": 14.8, "N": 8.8}}, "ground_state": {"method": "r²SCAN+rVV10", "program": "our DFT code", "energy_above_hull_meV_per_atom": 475, "magnetic_order": "none"}, "notes_on_the_results": {"notes": ["The remaining notes are on the crystal's structure and ground state.", "Its volume ends 6% smaller than in the measured structure from which it began. The calculation leaves out thermal and zero-point expansion."]}, "run_times": {"this_property": ["Our DFT code, r²SCAN+rVV10 single point with Bader charges (48 atoms, 96 k-points): 35 s on 16 vCPUs (AMD EPYC)."]}}